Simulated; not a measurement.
{"formula": "La8Fe2Co", "space_group": "P-1", "property": "magnetic ground state among collinear orders", "method": {"name": "r²SCAN", "program": "dft", "known_error": "On metals of V to Ni other than oxides and halides in our tests, it told rightly whether a magnet has a net moment or is an antiferromagnet in 82 of 96, made strong magnets' net moments 14% too large on average, and gave moments to 13 of 22 that have no magnetic order. Its competing phases and elements may have used any of our builds. Put on one zero, their energies agreed within 0.13 meV per atom in nine of ten, but about one magnetic run in fifty ended in another state."}, "notes": ["The moments are spins alone, and a site's is that within a sphere whose radius is about 0.4 of its atom's shortest bond.", "r²SCAN puts the magnetic metals Cr, Fe and Co too low in energy beside many of their compounds, so one that has been made can seem unstable, most of all where that element is among its competing phases.", "Plain r²SCAN's moments in the antiferromagnetic metals that we tested were about right where the measured ones are large, but 1 to 2 μB too high where those are about 2 μB or less. Plain r²SCAN also gives moments, small or large, to many metals that have no magnetic order."], "caution": "Some of these results are doubtful; see the notes after them.", "structure": {"cell": {"a": 4.159, "b": 7.811, "c": 10.542, "alpha": 85.78, "beta": 88.06, "gamma": 83.11}, "sites": [["La", "2i", 0.0051, 0.0608, 0.724], ["La", "2i", 0.0526, 0.5157, 0.7811], ["La", "2i", 0.374, 0.2959, 0.4941], ["La", "2i", 0.4661, 0.7758, -0.0013], ["Fe", "2i", 0.3567, 0.6654, 0.3239], ["Co", "1a", 0, 0, 0]], "relaxed_in": "r²SCAN", "starting_structure": "a calculated one from the Alexandria database"}, "values": {"magnetic_order": "antiferromagnetic", "kind_of_order_is_decided_in_this_method": false, "net_moment_μB_per_formula_unit": 0.0, "site_moments_μB": {"Fe": [0.28, -0.28]}, "list_of_orders": [{"order": "the ground state's order (spins opposed in none of the Fe–Fe pairs at 4.16 Å, none at 4.48 Å and all at 7.49 Å)", "energy_meV_per_magnetic_atom": -0.3}, {"order": "parallel spins", "energy_meV_per_magnetic_atom": 0}, {"order": "spins opposed in none of the Fe–Fe pairs at 4.16 Å, all at 4.48 Å and none at 7.49 Å (0.2 μB on Fe)", "energy_meV_per_magnetic_atom": 2.2}, {"order": "spins opposed in all of the Fe–Fe pairs at 4.16 Å, none at 4.48 Å and none at 7.49 Å", "energy_meV_per_magnetic_atom": 4.1}]}, "ground_state": {"method": "r²SCAN", "program": "dft", "energy_above_hull_meV_per_atom": 189}, "notes_on_the_results": {"notes": ["By their coarse meshes of k-points, the list's energies can be several meV off.", "The magnetic order is undecided, since the lowest states are too close to rank with confidence. One of them has a net moment of 0.6 μB per formula unit, and the values are for another. Spins are parallel out to 6.95 Å, and opposed in all of the Fe–Fe pairs at 7.49 Å and in none at 7.81 Å. The spins form (001) layers 3.7 to 6.8 Å apart, two up and two down. DFT often gives a metal weak moments that the real one lacks, so this one's may not be real.", "This is the lowest state found from 23 collinear starts. The list's distances and energies, per Fe, are from rougher runs with fewer k-points, on the structure relaxed from parallel spins. With the full k-points, and relaxed only where that promised a gain, this state lies 0.5 meV per Fe below parallel spins. Relaxing this order promised next to no gain, so its structure is the one to which the parallel start relaxed. The list leaves out further states, from +4.8 up."]}}